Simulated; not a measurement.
{"formula": "CsNiPaSe3", "space_group": "P2_1/m", "property": "band gap", "method": {"name": "HSE06, without phonons or spin–orbit coupling", "program": "dft", "known_error": "We have no test on such magnets, and in our tests on four magnetic dioxides of actinides HSE06 missed the measured gap by 0.3 eV on average."}, "notes": ["The least direct gap is taken within one spin.", "HSE06's band edges were sought on its k-mesh, at points where the ground state's bands lie at or near their edges, and where its own levels pointed to a narrower gap. So a place that symmetry doesn't fix is usually taken from those bands, and is only rough.", "HSE06 can open a false gap in a magnetic chalcogenide, pnictide or intermetallic compound of V, Cr, Fe, Co or Ni that is really a metal, or make a real gap far too wide: in one of our tests three times the measured one.", "HSE06 with spin–orbit coupling isn't set up here for magnets.", "Spin–orbit coupling, which is left out, splits a partly filled f shell, and may change this gap markedly.", "Coordinates of k are in the reciprocal axes of the conventional cell.", "The remaining notes are on the crystal's structure and ground state.", "Few compounds of Pa have been made, so a missing competing phase is likelier than usual.", "A partly filled 5f shell has several states in r²SCAN, and a calculation can end in one that is up to 0.1 eV per atom above the lowest, with another gap and another ranking of the magnetic orders.", "r²SCAN puts the filled 5f levels of protactinium too high and the empty ones too low, which can close a gap, and then makes its magnetic order unreliable.", "Without a U, r²SCAN+rVV10 can turn an insulating sulfide or selenide with moments into a metal, as r²SCAN did GaV₄S₈ in our tests, though most such metals had no gap in HSE06 either."], "caution": "Some of these results are doubtful; see the notes after them.", "values": {"band_gap_eV": 1.16, "gap_type": "indirect", "valence_top_at": "zone-boundary point k = (0, 0, 0.5)", "conduction_bottom_at": "Γ", "least_direct_gap_eV": 1.25, "least_direct_gap_at": "near k = (0.07, 0, 0.12)", "band_gap_with_spin_orbit_eV": null, "sizes_of_the_largest_moments_within_atomic_spheres_μB": {"Ni": 0.94, "Pa": 0.86}}, "structure": {"cell": {"a": 9.622, "b": 4.01, "c": 9.925, "beta": 114.61}, "sites": [["Cs", "2e", 0.2255, 0.25, 0.2619], ["Ni", "2e", 0.0984, 0.25, 0.6194], ["Pa", "2e", 0.6977, 0.25, 0.1702], ["Se", "2e", 0.1152, 0.25, 0.865], ["Se", "2e", 0.5269, 0.25, 0.8491], ["Se", "2e", 0.8227, 0.25, 0.4692]], "relaxed_in": "r²SCAN+rVV10", "starting_structure": "a calculated one from the Alexandria database"}, "ground_state": {"method": "r²SCAN+rVV10", "program": "dft", "energy_above_hull_meV_per_atom": 63, "band_gap_eV": 0.0, "band_gap_with_spin_orbit_eV": 0.0, "magnetic_order": "ferrimagnetic", "kind_of_order_is_decided_in_this_method": false}, "notes_on_the_results": {"notes": ["Both edges belong to the majority spin.", "HSE06's state is the lower of two that were found with the d or f orbitals filled differently, by 17 meV per atom.", "The structure was relaxed as a metal's, since r²SCAN+rVV10 leaves it no gap.", "The remaining notes are on the crystal's structure and ground state.", "The ground state's moments on protactinium are the spins alone, without the orbital moments that spin–orbit coupling brings. The real moments on protactinium, and their order, may be quite different, or they may vanish.", "DFT often gives a metal weak moments that the real one lacks, so this one's may not be real.", "Spin–orbit coupling takes the ground state's density of states at the Fermi level from 0.32 to 0.45 per eV per atom.", "Spin–orbit coupling takes the ground state's largest spin moment from 0.29 to 0.19 μB."]}, "run_times": {"this_property": ["HSE06 single point with band energies (12 atoms, 48 k-points, bands at 4 k-points, spin-polarised): 30 min on 16 vCPUs (Intel Xeon).", "HSE06 single point with band energies, 3 runs (12 atoms, 48 k-points, spin-polarised): from 12 min (bands at 4 k-points) to 23 min (bands at 15 k-points) on 32 vCPUs (Intel Xeon), summing to 53 min.", "PBEsol+U single point, 2 runs (12 atoms, 12 k-points, spin-polarised): 41 s to 4.1 min each on 4 vCPUs (Intel Xeon).", "PBEsol+U search for the lowest filling of the orbitals (12 atoms, 12 k-points, spin-polarised, light settings): 5.8 min on 4 vCPUs (Intel Xeon).", "Together these used 37 vCPU-hours."]}}